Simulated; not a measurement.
{"formula": "ZrGe", "space_group": "Fm-3m", "property": "orbital make-up of the electronic states", "method": {"name": "r²SCAN, with Löwdin's projections of the states", "program": "our DFT code", "known_error": "In our tests on 61 crystals, our DFT code and VASP agreed within 0.05 eV on a centre and 1 point on a share nine times in ten, but another choice of orbitals often changes a share by 10 to 60% of itself, and typically moves a centre by 0.1 eV, or by 0.3 for an early metal's d and 0.7 for a metal's p."}, "notes": ["Our DFT code projects the states on free atoms' orbitals, made orthogonal by Löwdin's method, and our own script averages over energy, so counts and shares are approximate.", "A shell's centre is the mean energy of the middle 80% of its filled states, over all its element's atoms, and its marks are the means around their 10% and 90% points. Its count includes its share of the bonds, so a formally empty shell has one too.", "Energies are from the Fermi level, and states are counted down to −17 eV. A shell may have gaps between its marks, so its centre is a mean and needn't be a level. Weight in a distant band can pull a mark far out, and the centre too.", "Densities of states are of both spins, and are converged to about 5%, except beside narrow peaks and in dips. Those at the Fermi level are averaged over about 0.1 eV, so beside a steep edge they take in its tail.", "The rest of the states lies in shells that aren't named, such as most elements' outer s, or in no orbital, as between the atoms. Most metals' empty p shells aren't projected on, so their neighbours' counts and shares take in part of that weight."], "caution": "The crystal's structure or ground state is in some doubt; see the notes after the results.", "values": {"filled_shells": {"Zr 4d": {"electrons_per_atom": 3.0, "centre_eV": -2.42, "lower_mark_eV": -6.7, "upper_mark_eV": -1.0}, "Ge 4s": {"electrons_per_atom": 1.4, "centre_eV": -8.69, "lower_mark_eV": -9.6, "upper_mark_eV": -7.2}, "Ge 4p": {"electrons_per_atom": 3.0, "centre_eV": -2.55, "lower_mark_eV": -4.1, "upper_mark_eV": -1.1}}, "states_at_the_fermi_level_per_eV_per_atom": 0.2, "mean_states_per_eV_per_atom_in_ranges_from_the_fermi_level": {"−1.5 to 0 eV": 0.36, "−0.3 to 0 eV": 0.17, "0 to 0.3 eV": 0.24, "0 to 1.5 eV": 0.45}, "shares_at_the_fermi_level_percent": {"Zr 4d": 54, "Ge 4p": 43, "the rest": 3}, "states_at_the_fermi_level_per_eV_per_atom_of_its_element": {"Zr 4d": 0.22, "Ge 4s": 0.001, "Ge 4p": 0.17}}, "structure": {"cell": {"a": 5.471}, "sites": [["Zr", "4a", 0, 0, 0], ["Ge", "4b", 0.5, 0.5, 0.5]], "relaxed_in": "r²SCAN", "starting_structure": "a calculated one from the Alexandria database"}, "ground_state": {"method": "r²SCAN", "program": "our DFT code", "energy_above_hull_meV_per_atom": 20, "magnetic_order": "none"}, "notes_on_the_results": {"notes": ["Within 1.5 eV of the Fermi level the density of states, per eV and atom and averaged over about 0.1 eV, is highest (0.74) at the lower end of that range. Within 1.5 eV of the Fermi level it is lowest (0.16) at −0.15 eV.", "The remaining notes are on the crystal's structure and ground state.", "The crystal lies 20 meV per atom above another structure of this formula, one from the Materials Project in space group Pnma."]}, "run_times": {"this_property": ["Our DFT code, r²SCAN single point with density of states (2 atoms, 11×11×11 k-mesh, 21×21×21 k-mesh for the density of states): 6 s on 4 vCPUs (AMD EPYC)."]}}